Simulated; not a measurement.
{"formula": "NiSbAs", "space_group": "Pmn2_1", "property": "Bader charges", "method": {"name": "r²SCAN, with Bader's analysis of the density", "program": "our DFT code", "known_error": "In our tests on over 100 crystals, our DFT code's and VASP's mean charges of an element differed by 0.01 e in the median, and by about 0.3 e at most, in perchlorates, where our DFT code's match a calculation with all the electrons."}, "notes": ["A Bader charge is not an oxidation state: in a salt it's usually smaller, and in an alloy it also counts how the atoms share the space.", "Our own script averages the atoms' charges, and gives any maximum of the density on a bond between two like atoms of a non-metal or metalloid to those atoms.", "Electrons between the atoms, as in an electride, count as an atom's unless the density has a maximum there.", "The values leave out spin–orbit coupling."], "structure": {"cell": {"a": 3.714, "b": 6.039, "c": 4.986}, "sites": [["Ni", "2a", 0, 0.2324, 0], ["Sb", "2a", 0, 0.6218, 0.1961], ["As", "2a", 0, 0.8906, 0.7718]], "relaxed_in": "r²SCAN", "starting_structure": "a calculated one from the Open Quantum Materials Database"}, "values": {"mean_charges_e": {"Ni": -0.1, "Sb": 0.31, "As": -0.21}, "mean_basin_volumes_Å3": {"Ni": 12.8, "Sb": 22.8, "As": 20.3}}, "ground_state": {"method": "r²SCAN", "program": "our DFT code", "energy_above_hull_meV_per_atom": 16, "magnetic_order": "none"}, "notes_on_the_results": {"notes": ["The remaining notes are on the crystal's structure and ground state.", "Another structure of this formula, one from Alexandria in space group Pmn2_1 too but with its atoms arranged differently, lies 5 meV per atom below the crystal."]}, "run_times": {"this_property": ["Our DFT code, r²SCAN single point with Bader charges (6 atoms, 756 k-points): 58 s on 4 vCPUs (Intel Xeon)."]}}